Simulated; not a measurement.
{"formula": "V3BrCl7", "space_group": "Cm", "property": "Bader charges", "method": {"name": "r²SCAN+U+rVV10 (U = 1 eV on V), with Bader's analysis of the density", "program": "our DFT code", "known_error": "In our tests on over 100 crystals, our DFT code's and VASP's mean charges of an element differed by 0.01 e in the median, and by about 0.3 e at most, in perchlorates, where our DFT code's match a calculation with all the electrons."}, "notes": ["Sites are numbered by element in the order of the structure's list, and are given only where an element's atoms differ by 0.05 e or more.", "A Bader charge is not an oxidation state: in a salt it's usually smaller, and in an alloy it also counts how the atoms share the space.", "Our own script averages the atoms' charges, and gives any maximum of the density on a bond between two like atoms of a non-metal or metalloid to those atoms.", "The remaining notes are on the crystal's structure and ground state.", "In our tests on five chlorides and bromides, the gap in r²SCAN with a U was up to 1.5 eV too narrow.", "r²SCAN+U+rVV10 can choose the wrong magnetic order, or give one to a crystal that really has none."], "caution": "The crystal's structure or ground state is in some doubt; see the notes after the results.", "values": {"mean_charges_e": {"V": 1.64, "Br": -0.56, "Cl": -0.62}, "charges_of_unlike_sites_e": {"V1": 1.51, "V2": 1.71, "Cl1": -0.6, "Cl2": -0.66, "Cl3": -0.61, "Cl4": -0.63, "Cl5": -0.62}, "mean_basin_volumes_Å3": {"V": 10.0, "Br": 30.1, "Cl": 28.1}}, "structure": {"cell": {"a": 12.439, "b": 7.142, "c": 8.415, "beta": 136.46}, "sites": [["V", "2a", 0, 0, 0], ["V", "4b", 0.248, 0.2484, -0.0001], ["Br", "2a", 0.6984, 0, 0.7289], ["Cl", "2a", 0.2125, 0, 0.7753], ["Cl", "2a", 0.2857, 0, 0.2437], ["Cl", "2a", 0.7842, 0, 0.2236], ["Cl", "4b", 0.0151, 0.2408, 0.221], ["Cl", "4b", 0.4809, 0.2589, 0.7762]], "relaxed_in": "r²SCAN+U+rVV10 (U = 1 eV on V)", "starting_structure": "a calculated one from the Alexandria database"}, "ground_state": {"method": "r²SCAN+U+rVV10", "program": "our DFT code", "energy_above_hull_meV_per_atom": 12, "magnetic_order": "ferromagnetic", "kind_of_order_is_decided_in_this_method": false}, "notes_on_the_results": {"notes": ["The remaining notes are on the crystal's structure and ground state.", "The magnetic order is undecided, since the lowest states are too close to rank with confidence."]}, "run_times": {"this_property": ["Our DFT code, r²SCAN+U+rVV10 single point with Bader charges (11 atoms, 360 k-points, spin-polarised): 2.5 min on 16 vCPUs (Intel Xeon)."]}}